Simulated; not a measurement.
{"formula": "RbNaLi6Si2O8", "space_group": "C2/m", "property": "refractive index and optical absorption", "method": {"name": "r²SCAN by independent particles, moved to HSE06's gap, without excitons, local fields, phonons or spin–orbit coupling", "program": "dft", "known_error": "In our tests on 54 crystals with direct gaps over 1.2 eV, it missed the refractive index measured below the gap by 3% on average, while Abbe numbers were about a quarter too high, and absorption near the edge was often only half the measured."}, "notes": ["The onsets share the error of HSE06's gap. In our tests on 19 crystals other than halides to which it gave over 6 eV, HSE06 missed the measured gap, mostly an edge of absorption, by 0.65 eV on average, and was usually too narrow.", "The remaining notes are on the crystal's structure and ground state.", "The gap in r²SCAN is typically 20 to 30% too narrow, by our tests."], "values": {"refractive_index_at_long_wavelengths": 1.59, "electronic_permittivity": 2.54, "refractive_index_at_589_nm": 1.61, "refractive_index_at_589_nm_by_polarisation": {"along b": 1.6, "at 18° from a": 1.61, "at 19° from c": 1.61}, "birefringence_at_long_wavelengths": 0.012, "birefringence_at_589_nm": 0.014, "abbe_number": 67, "onset_of_direct_absorption_at_1_per_μm_eV": 7.29, "onset_above_band_gap_eV": 0.66, "onset_of_direct_absorption_at_10_per_μm_eV": 7.86, "direct_absorption_at_589_nm_per_μm": 0, "efficiency_of_an_ideal_solar_cell_0.5_μm_thick_by_direct_absorption_percent": 0.0}, "structure": {"cell": {"a": 15.65, "b": 6.291, "c": 7.775, "beta": 90.53}, "sites": [["Rb", "4i", 0.2447, 0, 0.4693], ["Na", "4g", 0, 0.252, 0], ["Li", "4i", 0.0671, 0, 0.2839], ["Li", "4i", 0.3587, 0, 0.1345], ["Li", "8j", 0.0715, 0.2534, 0.6276], ["Li", "8j", 0.1866, 0.2574, 0.1385], ["Si", "4i", 0.1461, 0, 0.8599], ["Si", "4i", 0.4293, 0, 0.7081], ["O", "4i", 0.0522, 0, 0.7633], ["O", "4i", 0.1313, 0, 0.0683], ["O", "4i", 0.3839, 0, 0.8979], ["O", "4i", 0.4674, 0, 0.2576], ["O", "8j", 0.1004, 0.281, 0.3902], ["O", "8j", 0.1948, 0.219, 0.8018]], "relaxed_in": "r²SCAN", "starting_structure": "a calculated one from the Materials Project"}, "ground_state": {"method": "r²SCAN", "program": "dft", "energy_above_hull_meV_per_atom": 0, "magnetic_order": "none"}, "notes_on_the_results": {"notes": ["Every transition is moved up by 1.01 eV, which makes the least direct gap 6.68 eV, as in HSE06. The band gap in HSE06 is 6.63 eV, and without phonons nothing is absorbed between the two.", "The transition across r²SCAN's least direct gap, at Γ, is forbidden or nearly so: its Kane energy 2|p|²/m is under 0.01 eV. The first transition at that point whose mean Kane energy is 1 eV or more lies 0.54 eV higher.", "Direct absorption that is under 1 per μm, but can still matter in a thick piece, begins at the least direct gap of 6.68 eV.", "Some polarisation reaches 1 per μm at 7.23 eV, and at 7.38 eV all of them do, a spread of 0.15 eV. The first polarisation lies at 25° from c and the last along b, 90° apart.", "Up to 14 eV, the mean ε₂, smoothed, has peaks of 2.9 at 9.9 eV and 2.5 at 11.0 eV."]}, "run_times": {"this_property": ["HSE06 single point with band energies (36 atoms, 18 k-points, bands at 5 k-points): 35 s on 16 vCPUs (AMD EPYC).", "r²SCAN single point with independent-particle optics, 2 runs (36 atoms, 50 k-points): 13 s (1 k-point for the optics, 65 empty bands) and 4.8 min (97 empty bands) on 16 vCPUs (AMD EPYC).", "Together these used 89 vCPU-minutes."]}}